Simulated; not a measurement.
{"formula": "C17H15BrO4", "space_group": "P-1", "property": "refractive index and optical absorption", "method": {"name": "r²SCAN+rVV10 by independent particles, moved to HSE06's gap, without excitons, local fields, phonons or spin–orbit coupling", "program": "dft", "known_error": "In our tests on three crystals of molecules or rare-gas atoms the refractive index was 6 to 9% too high, partly because their relaxed cells are denser than the measured ones."}, "notes": ["Local fields, which are strong in a molecule or a molecular ion, would lower the index most along its bonds, and can halve the birefringence, though they hardly changed a carbonate's.", "The onsets rest on HSE06's gap, which is too narrow in such crystals, and leave out excitons, which lower a real edge and so take back much of that error, or reverse it. In our two tests, that gap lay 0.3 and 0.4 eV above the measured edge of absorption.", "Coordinates of k are in the reciprocal axes of the conventional cell.", "The remaining notes are on the crystal's structure and ground state.", "In a crystal of molecules, the gap in r²SCAN+rVV10 was typically 35 to 45% narrower than by G₀W₀ in our tests."], "values": {"refractive_index_at_long_wavelengths": 1.73, "electronic_permittivity": 3.01, "refractive_index_at_589_nm": 1.78, "refractive_index_at_589_nm_by_polarisation": {"at 15° from a": 1.65, "at 17° from c": 1.71, "nearly perpendicular to the ac plane": 1.95}, "birefringence_at_long_wavelengths": 0.262, "birefringence_at_589_nm": 0.3, "abbe_number": 24, "onset_of_direct_absorption_at_1_per_μm_eV": 4.62, "onset_above_band_gap_eV": 0.0, "onset_of_direct_absorption_at_10_per_μm_eV": 4.62, "direct_absorption_at_589_nm_per_μm": 0, "efficiency_of_an_ideal_solar_cell_0.5_μm_thick_by_direct_absorption_percent": 0.0}, "structure": {"cell": {"a": 7.874, "b": 9.901, "c": 10.303, "alpha": 112.35, "beta": 90.42, "gamma": 93.51}, "sites": [["C", "2i", 0.0539, 0.4012, 0.1628], ["C", "2i", 0.0655, 0.2503, 0.1105], ["C", "2i", 0.0907, 0.8516, 0.3721], ["C", "2i", 0.1439, 0.6507, 0.1682], ["C", "2i", 0.1584, 0.488, 0.1124], ["C", "2i", 0.18, 0.185, 0.0063], ["C", "2i", 0.2174, 0.3811, 0.4819], ["C", "2i", 0.225, 0.5309, 0.516], ["C", "2i", 0.2536, 0.9293, 0.3502], ["C", "2i", 0.2713, 0.4223, 0.007], ["C", "2i", 0.2818, 0.2712, 0.9538], ["C", "2i", 0.2867, 0.8737, 0.1943], ["C", "2i", 0.3045, 0.1643, 0.5293], ["C", "2i", 0.3079, 0.3232, 0.5633], ["C", "2i", 0.3249, 0.6211, 0.6317], ["C", "2i", 0.408, 0.4163, 0.679], ["C", "2i", 0.4177, 0.5664, 0.7138], ["H", "2i", -0.0154, 0.184, 0.1514], ["H", "2i", -0.0185, 0.8784, 0.3212], ["H", "2i", 0.0358, 0.5479, 0.7568], ["H", "2i", 0.0386, 0.6806, 0.1157], ["H", "2i", 0.0679, 0.8797, 0.4832], ["H", "2i", 0.1415, 0.3089, 0.3913], ["H", "2i", 0.1575, 0.5769, 0.4524], ["H", "2i", 0.1892, 0.0673, 0.9653], ["H", "2i", 0.1835, 0.9005, 0.1375], ["H", "2i", 0.3502, 0.4898, 0.9668], ["H", "2i", 0.3594, 0.9071, 0.406], ["H", "2i", 0.3679, 0.2215, 0.8701], ["H", "2i", 0.4077, 0.9204, 0.174], ["H", "2i", 0.4814, 0.3698, 0.7393], ["H", "2i", 0.4972, 0.6389, 0.8021], ["O", "2i", 0.1105, 0.6983, 0.3128], ["O", "2i", 0.2392, 0.0847, 0.3989], ["O", "2i", 0.2968, 0.7192, 0.1449], ["O", "2i", 0.3558, 0.11, 0.6085], ["Br", "2i", 0.3346, 0.8259, 0.6744]], "relaxed_in": "r²SCAN+rVV10", "starting_structure": "a measured one from the Crystallography Open Database"}, "ground_state": {"method": "r²SCAN+rVV10", "program": "dft", "energy_above_hull_meV_per_atom": 231, "magnetic_order": "none"}, "notes_on_the_results": {"notes": ["Every transition is moved up by 0.83 eV, which makes the least direct gap 4.62 eV, as in HSE06. That is also its band gap.", "The transition across r²SCAN+rVV10's least direct gap, at the zone-boundary point k = (0.5, 0, −0.5), is allowed: its Kane energy 2|p|²/m is 1.39 eV, as a mean over polarisations.", "Some polarisation reaches 1 per μm at 4.62 eV, and at 4.74 eV all of them do, a spread of 0.12 eV. The first polarisation lies nearly perpendicular to the ac plane and the last at 17° from c, 87° apart.", "Up to 12 eV, the mean ε₂, smoothed by 0.1 eV, has peaks of 3.7 at 4.8 eV, 5.5 at 6.2 eV, 0.84 at 8.1 eV and 2.6 at 9.4 eV.", "The remaining notes are on the crystal's structure and ground state.", "Its volume ends 7% smaller than in the measured structure from which it began. The calculation leaves out thermal and zero-point expansion."]}, "run_times": {"this_property": ["HSE06 single point with band energies (74 atoms, 8 k-points, bands at 4 k-points): 51 s on 32 vCPUs (Intel Xeon).", "r²SCAN+rVV10 single point with independent-particle optics (74 atoms, 36 k-points, 293 bands, k·p interpolation between the k-points): 1.8 min on 16 vCPUs (Intel Xeon).", "r²SCAN+rVV10 single point with independent-particle optics (74 atoms, 36 k-points, 1 k-point for the optics, 112 empty bands): 36 s on 16 vCPUs (AMD EPYC).", "Together these used 65 vCPU-minutes."]}}